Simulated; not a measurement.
{"formula": "CrMoO4Cl", "space_group": "C2/m", "property": "altermagnetism and spin splitting", "method": {"name": "r²SCAN+U (U = 1 eV on Cr and 2.7 eV on Mo)", "program": "dft", "known_error": "Its classing of a given order agreed with a second analysis for all 137 antiferromagnets in our tests, so it is as sure as the calculated order and structure."}, "notes": ["The remaining notes are on the crystal's structure and ground state.", "In our tests on oxides, the gap in r²SCAN with a U missed measured ones by 0.5 eV on average, and was about as often too wide as too narrow.", "r²SCAN+U can choose the wrong magnetic order, or give one to a crystal that really has none."], "values": {"is_altermagnet": false, "largest_spin_moment_within_a_sphere_μB": 2.4}, "structure": {"cell": {"a": 8.855, "b": 6.736, "c": 8.822, "beta": 119.07}, "sites": [["Cr", "4i", 0.0432, 0, 0.216], ["Mo", "4i", 0.3098, 0, 0.6746], ["O", "4i", 0.1214, 0, 0.6951], ["O", "4i", 0.2457, 0, 0.4501], ["O", "8j", 0.0612, 0.2897, 0.2261], ["Cl", "4i", 0.2005, 0, 0.0647]], "relaxed_in": "r²SCAN+U (U = 1 eV on Cr and 2.7 eV on Mo)", "starting_structure": "a calculated one from the Alexandria database"}, "ground_state": {"method": "r²SCAN+U", "program": "dft", "energy_above_hull_meV_per_atom": 13, "magnetic_order": "antiferromagnetic"}, "notes_on_the_results": {"notes": ["In the calculated order, spins are parallel out to 5.42 Å, and opposed in half of the Cr–Cr pairs at 5.56 Å and in half at 5.66 Å. The real crystal's pattern can be another.", "It isn't an altermagnet, since a translation takes one spin's atoms to the other's, which makes the two spins' bands the same at every k-point. None of the orders that were searched is one."]}}